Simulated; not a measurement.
{"formula": "CsAlP2Se6S", "space_group": "C2", "property": "spin–orbit splittings at the band edges", "method": {"name": "r²SCAN with spin–orbit coupling", "program": "dft", "known_error": "In our tests on 11 semiconductors with no atom heavier than tellurium, r²SCAN's split-off energies were typically 5% under the measured ones (in Carrier and Wei, arXiv:cond-mat/0403409), while its gaps are usually too narrow, and its spin splittings have had only one test against measurement (Sakano et al., arXiv:1205.3005)."}, "notes": ["The bands, and so the gap, were made self-consistent with spin–orbit coupling, with no atom moved.", "Coordinates of k are in the reciprocal axes of the conventional cell.", "The remaining notes are on the crystal's structure and ground state.", "The gap in r²SCAN+rVV10 is typically 20 to 30% too narrow, by our tests."], "values": {"r²SCAN_gap_without_the_coupling_eV": 1.93, "r²SCAN_gap_with_the_coupling_eV": 1.92, "valence_top_at": "near k = (0.21, 0, −0.23)", "conduction_bottom_at": "near k = (0.04, 0, −0.08)", "valence_spin_splitting_meV": 16, "conduction_spin_splitting_meV": 11, "conduction_spin_splitting_coefficient_α_eV_Å": 0.18}, "structure": {"cell": {"a": 8.957, "b": 10.171, "c": 6.819, "beta": 98.35}, "sites": [["Cs", "2a", 0, 0, 0], ["Al", "2b", 0, 0.5657, 0.5], ["P", "4c", 0.1961, 0.2173, 0.5725], ["Se", "4c", 0.1409, 0.3927, 0.7307], ["Se", "4c", 0.1599, 0.5881, 0.2239], ["Se", "4c", 0.1847, 0.7367, 0.6838], ["S", "2b", 0, 0.0945, 0.5]], "relaxed_in": "r²SCAN+rVV10", "starting_structure": "a calculated one from the Open Quantum Materials Database"}, "ground_state": {"method": "r²SCAN+rVV10", "program": "dft", "energy_above_hull_meV_per_atom": 7, "magnetic_order": "none"}, "notes_on_the_results": {"notes": ["Without the coupling, neither edge is a threefold level that lies clear of the other bands, so no split-off energy is given.", "Spins at the valence edge: the band's two branches lie 16 meV apart, with their spins roughly along [0 0 1]. The edge is a valley away from the k-points at which time reversal makes them meet, so it has no linear coefficient. Of such points the band comes nearest to the edge at Γ, 28 meV lower, near which its branches part by 2αk, with α of 0.10 eV Å roughly along [1 0 0], 0.06 roughly along [1 0 3], and under 0.05 at right angles to both.", "Spins at the conduction edge: the band's two branches lie 11 meV apart. The edge lies 0.079 Å⁻¹ from Γ, where time reversal makes them meet, and 2.2 meV lower than the band there. Near Γ they part by 2αk, with a linear coefficient α of 0.18 eV Å roughly along [3 0 2], 0.07 along [1 0 −3], and next to nothing at right angles to both. The edge's offset is partly in a direction with less splitting, and parts the levels only as 0.033 Å⁻¹ would at the largest α. The spins turn the opposite way to k as k goes round the point, in Dresselhaus's pattern. Their component along any one axis makes up at most 85% of their squared length, with each direction of k weighted by its splitting squared. Rashba's pattern makes up 15% of the spins' squared length, with the same weights."]}, "run_times": {"this_property": ["r²SCAN single point, 2 runs (11 atoms): 16 s (36 k-points) and 50 s (147 k-points) on 4 vCPUs (Intel Xeon).", "r²SCAN single point with band energies (11 atoms, 36 k-points, bands at 73 k-points): 14 s on 16 vCPUs (Intel Xeon).", "r²SCAN single point with band energies, 2 runs (11 atoms, 36 k-points): 10 s (bands at 17 k-points) and 12 s (bands at 11 k-points) on 4 vCPUs (AMD EPYC).", "r²SCAN+SOC single point with band energies (11 atoms, 36 k-points, with a search for the band edges over many further k-points): 54 s on 16 vCPUs (Intel Xeon).", "Together these used 24 vCPU-minutes."]}}